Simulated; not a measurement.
{"formula": "BaSnS3", "space_group": "Pnma", "property": "point defect", "of": {"defect": "interstitial H"}, "method": {"name": "r²SCAN+rVV10 supercell at one k-point, searched from several starting structures in PBEsol, corrected for its size, and set against HSE06's band edges", "program": "VASP 6.6.1, with our DFT code for the band edges and the permittivity, and pydefect 0.10.1 for the correction"}, "notes": ["Charges from +1 to −1 were calculated, in a supercell of 80 atoms whose images lie 11.6 Å apart. There, at one mean-value k-point, away from Γ, VASP relaxed eleven defect structures with PBEsol, and then, with r²SCAN+rVV10, the best at each charge that the defect held. A relaxation stops, often at its first step in the second functional, once it is predicted to gain under 4 meV more in the first or 8 meV in the second, and that gain is counted. One that runs out of steps may have up to 50 meV left. The size correction (after Kumagai and Oba) uses a static permittivity of 12 to 20 by axis.", "Only its likeliest places were calculated, so a lower one may have been missed. Only the nearest neighbours are listed, so longer bonds may be left out.", "The remaining notes are on the crystal's structure and ground state.", "The gap in r²SCAN+rVV10 is typically 20 to 30% too narrow, by our tests."], "caution": "Some of these results are doubtful; see the notes after them.", "structure": {"cell": {"a": 8.533, "b": 3.933, "c": 14.56}, "sites": [["Ba", "4c", 0.0775, 0.25, 0.174], ["Sn", "4c", 0.3322, 0.25, 0.9427], ["S", "4c", 0.21, 0.25, 0.7903], ["S", "4c", 0.3387, 0.25, 0.5025], ["S", "4c", 0.4719, 0.25, 0.1011]], "relaxed_in": "r²SCAN+rVV10", "starting_structure": "a calculated one from the Materials Project"}, "values": {"host_band_gap_eV": 1.69, "stable_charges": [1, 0], "further_charges_may_be_stable": true, "transition_levels": [{"charges": "+1/0", "above_valence_band_eV": null, "below_conduction_band_eV": null}], "formation_energy_with_fermi_level_at_valence_band_top_eV": {"+1": -0.2, "0": null, "-1": 3.16}, "formation_energy_with_fermi_level_in_mid_gap_eV": 0.64, "growth_for_these_energies": {"favours_the_defect": "most", "chemical_potentials_from_elements_at_0_K_eV": {"H": -0.71}, "in_equilibrium_with": ["H₂ gas at 1000 K and 1 bar"]}, "unpaired_electrons": {"+1": 0, "0": 1}}, "ground_state": {"method": "r²SCAN+rVV10", "program": "our DFT code", "energy_above_hull_meV_per_atom": 0, "magnetic_order": "none"}, "notes_on_the_results": {"notes": ["Aligned by the mean electrostatic potential, HSE06's valence-band top lies 0.37 eV below r²SCAN+rVV10's, and its conduction-band bottom 0.16 eV above r²SCAN+rVV10's, whose gap is 1.16 eV with the supercell's settings. These values leave out spin–orbit coupling, which hardly changes the ground state's gap. Unless it is said below, a deep level stays put while those edges move, so its depth changes by that edge's shift.", "It isn't known whether the defect can turn negative.", "At a charge of +1, it has 1 S at 1.37 Å. At a charge of 0 the defect has the localised electron. 32% of its orbital is on one Sn, with 43% in all on six S nearby. The Sn's 6 bonds to S, of 2.53 to 2.63 Å, lengthen by between 0.07 and 0.13 Å.", "At a charge of −1 it or the atoms near it can rearrange, but the best such structure that was found misses being stable by 0.14 eV where it comes nearest: it has 1 S at 1.43 Å.", "These further numbers aren't settled. The distortion that traps the electron costs 0.45 eV, so that its light would peak at 1.09 eV.", "At a charge of 0 the electron is loosely trapped. In our tests such ones came out up to 1.1 eV deeper than in HSE06, so that charge's energy and levels aren't settled.", "These numbers aren't settled, and are only for information. With the Fermi level at the valence-band top, the formation energy came out at 1.34 eV at a charge of 0. A localised carrier's energy is from an orbital of the distorted cell without it, and moves with its band edge from r²SCAN to HSE06. Counted from the valence-band top, the runs put the level (+1/0) at 1.54 eV.", "H₂ is taken as no richer than at 1000 K and 1 bar, and all else is at 0 K. Steam and hydrogen's other gaseous compounds are counted only as solids at 0 K, so in a crystal that hydrogen reduces easily the true formation energy is higher. With the Fermi level less than 0.20 eV above the valence-band top its energy is below zero, so it would form until it had pushed the Fermi level back."], "on_the_method": {"known_error": "This sort of defect wasn't checked systematically, but donors' levels deeper than 0.1 eV were 0.4 eV from measured ones on average, and anion vacancies' 0.6 eV; formation energies were 0.5 eV off for Schottky and Frenkel pairs, nearly all in halides, and a like calculation of neutral oxygen vacancies was 0.8 eV off."}}, "run_times": {"this_property": ["Our DFT code, r²SCAN single point, 2 runs (20 atoms): 16 s (20 k-points) and 21 s (84 k-points) on 4 vCPUs (AMD EPYC).", "Our DFT code, r²SCAN single point with band energies, 2 runs (20 atoms, 20 k-points): 7 s (bands at 25 k-points) and 12 s (bands at 46 k-points) on 16 vCPUs (AMD EPYC).", "Our DFT code, r²SCAN single point with band energies (20 atoms, 20 k-points, bands at 7 k-points): 9 s on 4 vCPUs (AMD EPYC).", "Our DFT code, HSE06 single point with band energies (20 atoms, 32 k-points, bands at 4 k-points): 2.7 min on 32 vCPUs (AMD EPYC).", "Our DFT code, r²SCAN single point with band energies (20 atoms, 42 k-points, bands at 4 k-points): 19 s on 4 vCPUs (AMD EPYC).", "Our DFT code, r²SCAN DFPT Γ-point phonons, permittivity and Born charges with their ground state (20 atoms, 48 k-points, further k-points of its own for the field's response): 87 s on 16 vCPUs (AMD EPYC).", "pydefect, finite-size charge corrections, 17 runs: 2 to 5 s each on 4 vCPUs, summing to 45 s.", "Its runs, timed or not, include those on the perfect crystal, and any on an element, but not those behind its hull of competing phases."]}}